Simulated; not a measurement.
{"formula": "Zn3Te2Se", "space_group": "Cc", "property": "point defect", "of": {"defect": "N on Se's site"}, "method": {"name": "r²SCAN+rVV10 supercell at one k-point, searched from several starting structures in PBEsol, corrected for its size, and set against HSE06's band edges", "program": "VASP 6.6.1, with our DFT code for the band edges and the permittivity, and pydefect 0.10.1 for the correction", "known_error": "Twenty-four acceptors' levels were 0.26 eV from measured ones on average, and mostly too deep; formation energies were 0.5 eV off for Schottky and Frenkel pairs, nearly all in halides, and a like calculation of neutral oxygen vacancies was 0.8 eV off."}, "notes": ["Charges from +1 to −1 were calculated, in a supercell of 48 atoms whose images lie 11.1 Å apart. There, at one mean-value k-point, away from Γ, VASP relaxed ten defect structures with PBEsol, and then, with r²SCAN+rVV10, the best at each charge that the defect held. A relaxation stops, often at its first step in the second functional, once it is predicted to gain under 4 meV more in the first or 8 meV in the second, and that gain is counted. One that runs out of steps may have up to 50 meV left. The size correction (after Kumagai and Oba) uses a static permittivity of 10.1 to 10.2 by axis.", "N₂ is taken as no richer than at 1000 K and 1 bar, and all else is at 0 K.", "Only the nearest neighbours are listed, so longer bonds may be left out.", "The remaining notes are on the crystal's structure and ground state.", "The gap in r²SCAN+rVV10 is typically 20 to 30% too narrow, by our tests.", "With spin–orbit coupling a gap in r²SCAN+rVV10 is usually too narrow, so it needn't be nearer the real one than the gap without."], "caution": "Some of these results are doubtful; see the notes after them.", "values": {"host_band_gap_eV": 2.23, "stable_charges": [0, -1], "transition_levels": [{"charges": "0/-1", "above_valence_band_eV": 0.06, "below_conduction_band_eV": 2.17, "kind": "shallow acceptor"}], "formation_energy_with_fermi_level_at_valence_band_top_eV": {"0": 2.41, "-1": 2.47}, "formation_energy_with_fermi_level_in_mid_gap_eV": 1.35, "growth_for_these_energies": {"favours_the_defect": "most", "chemical_potentials_from_elements_at_0_K_eV": {"N": -1.03, "Se": -1.66}, "in_equilibrium_with": ["the phases into which the crystal would decompose, in its place", "N₂ gas at 1000 K and 1 bar", "elemental Zn", "solid ZnSe from the Materials Project"]}}, "structure": {"cell": {"a": 7.269, "b": 12.589, "c": 7.265, "beta": 109.43}, "sites": [["Zn", "4a", 0, 0.0751, 0], ["Zn", "4a", 0.0044, 0.2396, 0.5187], ["Zn", "4a", 0.0268, 0.4165, 0.0199], ["Te", "4a", 0.3847, 0.0846, 0.1374], ["Te", "4a", 0.3854, 0.253, 0.6371], ["Se", "4a", 0.3853, 0.42, 0.1382]], "relaxed_in": "r²SCAN+rVV10", "starting_structure": "a calculated one from the Alexandria database"}, "ground_state": {"method": "r²SCAN+rVV10", "program": "our DFT code", "energy_above_hull_meV_per_atom": 13, "magnetic_order": "none"}, "notes_on_the_results": {"notes": ["Aligned by the mean electrostatic potential, HSE06's valence-band top lies 0.27 eV below r²SCAN+rVV10's, and its conduction-band bottom 0.23 eV above r²SCAN+rVV10's, whose gap is 1.73 eV with the supercell's settings. These values leave out spin–orbit coupling, which narrows the ground state's gap by 0.21 eV. Unless it is said below, a deep level stays put while those edges move, so its depth changes by that edge's shift.", "The level (0/−1) is shallow: no deeper state of its hole was found by a search that began in PBEsol, and a hydrogen-like model with a calculated band mass of 0.41 free-electron masses binds it by roughly 0.055 eV.", "At a charge of −1, it has 4 Zn at 1.97 Å, where Se had 4 Zn at 2.47 Å.", "These energies put the crystal 13 meV per atom above its competing phases of other formulas, which is within the functional's error, so it is taken as level with them, which narrows the chemical potentials' range or fixes them.", "With the Fermi level at the valence-band top, the formation energy is 4.18 eV at a charge of +1. By these runs that charge is never stable, and in a larger cell the defect may not keep it."]}, "run_times": {"this_property": ["Our DFT code, r²SCAN single point, 2 runs (12 atoms): 22 s (5×5×5 k-mesh) and 29 s (36 k-points) on 4 vCPUs.", "Our DFT code, r²SCAN single point with band energies, 2 runs (12 atoms, 36 k-points): 11 s (bands at 83 k-points) and 11 s (bands at 19 k-points) on 16 vCPUs (AMD EPYC).", "Our DFT code, r²SCAN single point with band energies (12 atoms, 4×4×4 k-mesh, bands at 4 k-points): 25 s on 4 vCPUs (AMD EPYC).", "Our DFT code, HSE06 single point with band energies (12 atoms, 36 k-points, bands at 2 k-points): 2.5 min on 16 vCPUs (AMD EPYC).", "Our DFT code, r²SCAN DFPT Γ-point phonons, permittivity and Born charges with their ground state (12 atoms, 60 k-points, 5×5×5 k-mesh for the density and further k-points of its own for the field's response): 3.7 min on 16 vCPUs (AMD EPYC).", "pydefect, finite-size charge corrections, 9 runs: 2 s each on 4 vCPUs (AMD EPYC), summing to 18 s.", "Its runs, timed or not, include those on the perfect crystal, and any on an element, but not those behind its hull of competing phases."]}}